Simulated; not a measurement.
{"formula": "ZrPd2Si2", "space_group": "Cmc2_1", "property": "electric field gradients and quadrupole couplings", "method": {"name": "r²SCAN", "program": "our DFT code", "known_error": "In our tests on 74 crystals, 83 quadrupole couplings of various elements lay typically 10% from the measured ones, and within 25% four times in five, though small ones can be far off."}, "notes": ["The gradients are for atoms at rest. Vzz is the tensor's principal value of largest size. A coupling is the size of eQVzz/h, for the isotope's tabulated quadrupole moment Q (Stone, IAEA, INDC(NDS)-0833, 2021). A site's number counts its element's sites in the structure's order."], "caution": "Some of these results are doubtful; see the notes after them.", "values": {"sites": {"Zr": {"Vzz_1e21_V_per_m2": 1.66, "asymmetry": 0.81, "isotope": "91Zr", "quadrupole_coupling_size_MHz": 7.05, "highest_NQR_line_MHz": 1.92}, "Pd1": {"Vzz_1e21_V_per_m2": -1.64, "asymmetry": 0.12, "Vzz_axis": "at 13° to its shortest bond (to Si)", "isotope": "105Pd", "quadrupole_coupling_size_MHz": 26.2, "highest_NQR_line_MHz": 7.84}, "Pd2": {"Vzz_1e21_V_per_m2": -0.61, "asymmetry": 0.29, "Vzz_axis": "at 75° to its shortest bond (to Si)", "isotope": "105Pd", "quadrupole_coupling_size_MHz": 9.71, "highest_NQR_line_MHz": 2.87}, "Si1": {"Vzz_1e21_V_per_m2": -1.19, "asymmetry": 0.9}, "Si2": {"Vzz_1e21_V_per_m2": 1.35, "asymmetry": 0.66}}}, "structure": {"cell": {"a": 3.839, "b": 11.235, "c": 7.341}, "sites": [["Zr", "4a", 0, 0.0901, 0], ["Pd", "4a", 0, 0.1843, 0.3849], ["Pd", "4a", 0, 0.3824, 0.1467], ["Si", "4a", 0, 0.2492, 0.6939], ["Si", "4a", 0, 0.4466, 0.8219]], "relaxed_in": "r²SCAN", "starting_structure": "a calculated one from the Alexandria database"}, "ground_state": {"method": "r²SCAN", "program": "our DFT code", "energy_above_hull_meV_per_atom": 23, "magnetic_order": "none"}, "notes_on_the_results": {"notes": ["By Löwdin's projections, Pd1's d orbitals hold 9.23 electrons, and dxy + dx²−y² − (dxz + dyz)/2 − dz² is 0.00, with z along the axis of Vzz; Pd2's d orbitals hold 9.26 electrons, and dxy + dx²−y² − (dxz + dyz)/2 − dz² is +0.01, with z along the axis of Vzz. These counts move charge from anions to cations, so they compare only between sites with like neighbours, and to about 0.03 electron. A positive imbalance makes Vzz more positive, but uneven p orbitals, which aren't counted, often outweigh it.", "The gradient at Pd1 and Pd2 is what is left of large parts that cancel. In our repeats of gradients over 0.3 × 10²¹ V/m² that passed our other checks, our DFT code's and VASP's sizes differed by over a quarter at 3 of 36 sites of Pd and 12 of 55 of Pt.", "At Zr, Si1 and Si2, a coarser mesh of k-points may change the gradient by up to a quarter, or by 0.04 × 10²¹ V/m² where it is small.", "Where the asymmetry is near 1, Vzz's sign and axis say little.", "The remaining notes are on the crystal's structure and ground state.", "Another structure of this formula, one built by analogy with a form of ZrNi₂Si₂, in space group I4/mmm, lies 8 meV per atom below the crystal."]}, "run_times": {"this_property": ["Our DFT code, r²SCAN single point with electric field gradients, 2 runs (10 atoms): 21 s (2,400 k-points) and 39 s (1,152 k-points) on 16 vCPUs.", "Our DFT code, r²SCAN single point (10 atoms, 540 k-points): 1.8 min on 4 vCPUs (Intel Xeon).", "Together these used 23 vCPU-minutes."]}}